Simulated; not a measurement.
{"series": "Core levels of the products of the adsorption of WCl6 on Ru(0001)", "what_changes": "how the surface is ended", "about": "These values are gathered from the members' own records, and the series may have further members that aren't given here. A pair of members is compared in the methods that have both. The methods disagree on it if two put it in opposite orders, each by more than any stated margin, and it's otherwise too close to tell if one is within that margin. Signs are counted likewise. A percentage is null where the mean size is within the margin. Agreement between methods doesn't show that they're right.", "quantities": [{"quantity": "W 4f7/2 binding energy from the Fermi level, in eV", "methods_and_checks": ["Plane-wave PAW DFT in VASP 6.6.1, as the difference of total energies with and without a core hole, corrected on a surface for the hole's periodic images. Each functional takes the same structure, which r²SCAN+rVV10 in our DFT code relaxed, mostly from a learned potential's proposal. Each element's binding energies are tied to one measured line, so the functionals' agreement on their size shows little, and it's their changes between members that test them. The runs have a frozen core, and on our test molecules r²SCAN's 2p shifts of Al, Si, P and S were on average 6 to 7% larger than all-electron PySCF's, by up to 0.6 eV, and some metals' were off by as large a share or more. A small shift whose initial- and final-state parts nearly cancel can be off by a larger one. A member with unlike atoms of an element gives the sort that its note names. Unless the quantity names an element, that atom can be of another element from one member to the next, as the one that binds comes first. Outside metals each face has its own zero, its vacuum level, so a change of binding energy between faces includes that of their potentials, and spectra wouldn't show it as it stands. Members can differ in their site and coverage, and their own records have the known errors."], "members": [{"member": "bare Ru(0001)", "note": "4f7/2 of W in Cl4W, bonded to 4 Cl, and to 3 Ru of the surface; its own record has a doubt; its sort is unchecked against measurements", "r²SCAN": 32.18, "RPBE": 32.16, "PBEsol": 32.16}, {"member": "Ru(0001), with a quarter layer of O in hcp hollows (2×2)", "note": "4f7/2 of W in Cl4W, bonded to 4 Cl, and to O and 2 Ru of the surface; its sort is unchecked against measurements", "r²SCAN": 32.88, "RPBE": 32.76, "PBEsol": 32.72}], "agreement": {"margin": 0.1, "all methods": {"on_each_member's_sign": {"agree": 2, "disagree": 0}, "on_each_pair's_order": {"agree": 1, "disagree": 0}}, "RPBE against r²SCAN": {"on_each_member's_sign": {"agree": 2, "disagree": 0}, "on_each_pair's_order": {"agree": 1, "disagree": 0}, "mean_difference": -0.07, "mean_absolute_difference_as_percent_of_the_mean_size": 0.2, "mean_absolute_difference_in_changes_between_members_as_percent_of_their_mean_size": 14.3}, "PBEsol against r²SCAN": {"on_each_member's_sign": {"agree": 2, "disagree": 0}, "on_each_pair's_order": {"agree": 1, "disagree": 0}, "mean_difference": -0.09, "mean_absolute_difference_as_percent_of_the_mean_size": 0.3, "mean_absolute_difference_in_changes_between_members_as_percent_of_their_mean_size": 20.0}}}, {"quantity": "shift from free WCl6's W bonded to 6 Cl, in eV", "methods_and_checks": ["Plane-wave PAW DFT in VASP 6.6.1, as the difference of total energies with and without a core hole, corrected on a surface for the hole's periodic images. Each functional takes the same structure, which r²SCAN+rVV10 in our DFT code relaxed, mostly from a learned potential's proposal. Each element's binding energies are tied to one measured line, so the functionals' agreement on their size shows little, and it's their changes between members that test them. The runs have a frozen core, and on our test molecules r²SCAN's 2p shifts of Al, Si, P and S were on average 6 to 7% larger than all-electron PySCF's, by up to 0.6 eV, and some metals' were off by as large a share or more. A small shift whose initial- and final-state parts nearly cancel can be off by a larger one. A member with unlike atoms of an element gives the sort that its note names. Unless the quantity names an element, that atom can be of another element from one member to the next, as the one that binds comes first. Outside metals each face has its own zero, its vacuum level, so a change of binding energy between faces includes that of their potentials, and spectra wouldn't show it as it stands. Members can differ in their site and coverage, and their own records have the known errors."], "members": [{"member": "bare Ru(0001)", "note": "4f7/2 of W in Cl4W, bonded to 4 Cl, and to 3 Ru of the surface; counted from free WCl6's W bonded to 6 Cl; its own record has a doubt; its sort is unchecked against measurements", "r²SCAN": -5.95, "RPBE": -5.62, "PBEsol": -5.29}, {"member": "Ru(0001), with a quarter layer of O in hcp hollows (2×2)", "note": "4f7/2 of W in Cl4W, bonded to 4 Cl, and to O and 2 Ru of the surface; counted from free WCl6's W bonded to 6 Cl; its sort is unchecked against measurements", "r²SCAN": -5.08, "RPBE": -4.87, "PBEsol": -4.6}], "agreement": {"margin": 0.1, "all methods": {"on_each_member's_sign": {"agree": 2, "disagree": 0}, "on_each_pair's_order": {"agree": 1, "disagree": 0}}, "RPBE against r²SCAN": {"on_each_member's_sign": {"agree": 2, "disagree": 0}, "on_each_pair's_order": {"agree": 1, "disagree": 0}, "mean_difference": 0.27, "mean_absolute_difference_as_percent_of_the_mean_size": 4.9, "mean_absolute_difference_in_changes_between_members_as_percent_of_their_mean_size": 13.8}, "PBEsol against r²SCAN": {"on_each_member's_sign": {"agree": 2, "disagree": 0}, "on_each_pair's_order": {"agree": 1, "disagree": 0}, "mean_difference": 0.57, "mean_absolute_difference_as_percent_of_the_mean_size": 10.3, "mean_absolute_difference_in_changes_between_members_as_percent_of_their_mean_size": 20.7}}}, {"quantity": "Cl 2p3/2 binding energy from the Fermi level, in eV", "methods_and_checks": ["Plane-wave PAW DFT in VASP 6.6.1, as the difference of total energies with and without a core hole, corrected on a surface for the hole's periodic images. Each functional takes the same structure, which r²SCAN+rVV10 in our DFT code relaxed, mostly from a learned potential's proposal. Each element's binding energies are tied to one measured line, so the functionals' agreement on their size shows little, and it's their changes between members that test them. The runs have a frozen core, and on our test molecules r²SCAN's 2p shifts of Al, Si, P and S were on average 6 to 7% larger than all-electron PySCF's, by up to 0.6 eV, and some metals' were off by as large a share or more. A small shift whose initial- and final-state parts nearly cancel can be off by a larger one. A member with unlike atoms of an element gives the sort that its note names. Unless the quantity names an element, that atom can be of another element from one member to the next, as the one that binds comes first. Outside metals each face has its own zero, its vacuum level, so a change of binding energy between faces includes that of their potentials, and spectra wouldn't show it as it stands. Members can differ in their site and coverage, and their own records have the known errors."], "members": [{"member": "bare Ru(0001)", "note": "2p3/2 of Cl, bonded to 3 Ru of the surface; its sort is unchecked against measurements", "r²SCAN": 198.79, "RPBE": 198.88, "PBEsol": 198.95}, {"member": "Ru(0001), with a quarter layer of O in hcp hollows (2×2)", "note": "2p3/2 of Cl, bonded to 3 Ru of the surface; its sort is unchecked against measurements", "r²SCAN": 198.34, "RPBE": 198.45, "PBEsol": 198.52}], "agreement": {"margin": 0.1, "all methods": {"on_each_member's_sign": {"agree": 2, "disagree": 0}, "on_each_pair's_order": {"agree": 1, "disagree": 0}}, "RPBE against r²SCAN": {"on_each_member's_sign": {"agree": 2, "disagree": 0}, "on_each_pair's_order": {"agree": 1, "disagree": 0}, "mean_difference": 0.1, "mean_absolute_difference_as_percent_of_the_mean_size": 0.1, "mean_absolute_difference_in_changes_between_members_as_percent_of_their_mean_size": 4.4}, "PBEsol against r²SCAN": {"on_each_member's_sign": {"agree": 2, "disagree": 0}, "on_each_pair's_order": {"agree": 1, "disagree": 0}, "mean_difference": 0.17, "mean_absolute_difference_as_percent_of_the_mean_size": 0.1, "mean_absolute_difference_in_changes_between_members_as_percent_of_their_mean_size": 4.4}}}, {"quantity": "shift from free WCl6's Cl bonded to W, in eV", "methods_and_checks": ["Plane-wave PAW DFT in VASP 6.6.1, as the difference of total energies with and without a core hole, corrected on a surface for the hole's periodic images. Each functional takes the same structure, which r²SCAN+rVV10 in our DFT code relaxed, mostly from a learned potential's proposal. Each element's binding energies are tied to one measured line, so the functionals' agreement on their size shows little, and it's their changes between members that test them. The runs have a frozen core, and on our test molecules r²SCAN's 2p shifts of Al, Si, P and S were on average 6 to 7% larger than all-electron PySCF's, by up to 0.6 eV, and some metals' were off by as large a share or more. A small shift whose initial- and final-state parts nearly cancel can be off by a larger one. A member with unlike atoms of an element gives the sort that its note names. Unless the quantity names an element, that atom can be of another element from one member to the next, as the one that binds comes first. Outside metals each face has its own zero, its vacuum level, so a change of binding energy between faces includes that of their potentials, and spectra wouldn't show it as it stands. Members can differ in their site and coverage, and their own records have the known errors."], "members": [{"member": "bare Ru(0001)", "note": "2p3/2 of Cl, bonded to 3 Ru of the surface; counted from free WCl6's Cl bonded to W; its sort is unchecked against measurements", "r²SCAN": -1.85, "RPBE": -1.84, "PBEsol": -1.56}, {"member": "Ru(0001), with a quarter layer of O in hcp hollows (2×2)", "note": "2p3/2 of Cl, bonded to 3 Ru of the surface; counted from free WCl6's Cl bonded to W; its sort is unchecked against measurements", "r²SCAN": -2.14, "RPBE": -2.11, "PBEsol": -1.86}], "agreement": {"margin": 0.1, "all methods": {"on_each_member's_sign": {"agree": 2, "disagree": 0}, "on_each_pair's_order": {"agree": 1, "disagree": 0}}, "RPBE against r²SCAN": {"on_each_member's_sign": {"agree": 2, "disagree": 0}, "on_each_pair's_order": {"agree": 1, "disagree": 0}, "mean_difference": 0.02, "mean_absolute_difference_as_percent_of_the_mean_size": 1.0, "mean_absolute_difference_in_changes_between_members_as_percent_of_their_mean_size": 6.9}, "PBEsol against r²SCAN": {"on_each_member's_sign": {"agree": 2, "disagree": 0}, "on_each_pair's_order": {"agree": 1, "disagree": 0}, "mean_difference": 0.285, "mean_absolute_difference_as_percent_of_the_mean_size": 14.3, "mean_absolute_difference_in_changes_between_members_as_percent_of_their_mean_size": 3.4}}}, {"quantity": "shift from the substrate's own line, of a surface atom that the species has changed, in eV", "methods_and_checks": ["Plane-wave PAW DFT in VASP 6.6.1, as the difference of total energies with and without a core hole, corrected on a surface for the hole's periodic images. Each functional takes the same structure, which r²SCAN+rVV10 in our DFT code relaxed, mostly from a learned potential's proposal. Each element's binding energies are tied to one measured line, so the functionals' agreement on their size shows little, and it's their changes between members that test them. The runs have a frozen core, and on our test molecules r²SCAN's 2p shifts of Al, Si, P and S were on average 6 to 7% larger than all-electron PySCF's, by up to 0.6 eV, and some metals' were off by as large a share or more. A small shift whose initial- and final-state parts nearly cancel can be off by a larger one. A member with unlike atoms of an element gives the sort that its note names. Unless the quantity names an element, that atom can be of another element from one member to the next, as the one that binds comes first. Outside metals each face has its own zero, its vacuum level, so a change of binding energy between faces includes that of their potentials, and spectra wouldn't show it as it stands. Members can differ in their site and coverage, and their own records have the known errors."], "members": [{"member": "bare Ru(0001)", "note": "3d5/2 of surface Ru bonded to 9 Ru, and to W of the species; its sort is unchecked against measurements", "r²SCAN": -0.16, "RPBE": -0.11, "PBEsol": -0.11}, {"member": "Ru(0001), with a quarter layer of O in hcp hollows (2×2)", "note": "3d5/2 of surface Ru bonded to 9 Ru, and to Cl and W of the species; its sort is unchecked against measurements", "r²SCAN": -0.27, "RPBE": -0.24, "PBEsol": -0.22}], "agreement": {"margin": 0.1, "all methods": {"on_each_member's_sign": {"agree": 2, "disagree": 0}, "on_each_pair's_order": {"agree": 1, "disagree": 0}}, "RPBE against r²SCAN": {"on_each_member's_sign": {"agree": 2, "disagree": 0}, "on_each_pair's_order": {"agree": 1, "disagree": 0}, "mean_difference": 0.04, "mean_absolute_difference_as_percent_of_the_mean_size": 18.6, "mean_absolute_difference_in_changes_between_members_as_percent_of_their_mean_size": 18.2}, "PBEsol against r²SCAN": {"on_each_member's_sign": {"agree": 2, "disagree": 0}, "on_each_pair's_order": {"agree": 1, "disagree": 0}, "mean_difference": 0.05, "mean_absolute_difference_as_percent_of_the_mean_size": 23.3, "mean_absolute_difference_in_changes_between_members_as_percent_of_their_mean_size": 0.0}}}]}